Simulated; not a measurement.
{"series": "Core levels after adsorption of the compounds MH3 on bare Co(0001)", "what_changes": "the central atom M", "about": "These values are gathered from the members' own records, and the series may have further members that aren't given here. A pair of members is compared in the methods that have both. The methods disagree on it if two put it in opposite orders, each by more than any stated margin, and it's otherwise too close to tell if one is within that margin. Signs are counted likewise. A percentage is null where the mean size is within the margin. Agreement between methods doesn't show that they're right.", "quantities": [{"quantity": "shift of the named atom's line from the free molecule's, in eV", "methods_and_checks": ["Plane-wave PAW DFT in VASP 6.6.1, as the difference of total energies with and without a core hole, corrected on a surface for the hole's periodic images. Each functional takes the same structure, which r²SCAN+rVV10 in our DFT code relaxed, mostly from a learned potential's proposal. Each element's binding energies are tied to one measured line, so the functionals' agreement on their size shows little, and it's their changes between members that test them. The runs have a frozen core, and on our test molecules r²SCAN's 2p shifts of Al, Si, P and S were on average 6 to 7% larger than all-electron PySCF's, by up to 0.6 eV, and some metals' were off by as large a share or more. A small shift whose initial- and final-state parts nearly cancel can be off by a larger one. A member with unlike atoms of an element gives the sort that its note names. Unless the quantity names an element, that atom can be of another element from one member to the next, as the one that binds comes first. Outside metals each face has its own zero, its vacuum level, so a change of binding energy between faces includes that of their potentials, and spectra wouldn't show it as it stands. Members can differ in their site and coverage, and their own records have the known errors."], "members": [{"member": "PH3", "note": "2p3/2 of P in PH3, bonded to 3 H, and to 2 Co of the surface; counted from free PH3's P bonded to 3 H; its sort is unchecked against measurements", "r²SCAN": -1.69, "RPBE": -1.95, "PBEsol": -1.66}, {"member": "AsH3", "note": "3d5/2 of As in AsH3, bonded to 3 H, and to Co of the surface; counted from free AsH3's As bonded to 3 H; its sort is unchecked against measurements", "r²SCAN": -1.49, "RPBE": -1.7, "PBEsol": -1.44}], "agreement": {"margin": 0.1, "all methods": {"on_each_member's_sign": {"agree": 2, "disagree": 0}, "on_each_pair's_order": {"agree": 1, "disagree": 0}}, "RPBE against r²SCAN": {"on_each_member's_sign": {"agree": 2, "disagree": 0}, "on_each_pair's_order": {"agree": 1, "disagree": 0}, "mean_difference": -0.235, "mean_absolute_difference_as_percent_of_the_mean_size": 14.8, "mean_absolute_difference_in_changes_between_members_as_percent_of_their_mean_size": 25.0}, "PBEsol against r²SCAN": {"on_each_member's_sign": {"agree": 2, "disagree": 0}, "on_each_pair's_order": {"agree": 1, "disagree": 0}, "mean_difference": 0.04, "mean_absolute_difference_as_percent_of_the_mean_size": 2.5, "mean_absolute_difference_in_changes_between_members_as_percent_of_their_mean_size": 10.0}}}, {"quantity": "shift from the substrate's own line, of a surface atom that the species has changed, in eV", "methods_and_checks": ["Plane-wave PAW DFT in VASP 6.6.1, as the difference of total energies with and without a core hole, corrected on a surface for the hole's periodic images. Each functional takes the same structure, which r²SCAN+rVV10 in our DFT code relaxed, mostly from a learned potential's proposal. Each element's binding energies are tied to one measured line, so the functionals' agreement on their size shows little, and it's their changes between members that test them. The runs have a frozen core, and on our test molecules r²SCAN's 2p shifts of Al, Si, P and S were on average 6 to 7% larger than all-electron PySCF's, by up to 0.6 eV, and some metals' were off by as large a share or more. A small shift whose initial- and final-state parts nearly cancel can be off by a larger one. A member with unlike atoms of an element gives the sort that its note names. Unless the quantity names an element, that atom can be of another element from one member to the next, as the one that binds comes first. Outside metals each face has its own zero, its vacuum level, so a change of binding energy between faces includes that of their potentials, and spectra wouldn't show it as it stands. Members can differ in their site and coverage, and their own records have the known errors."], "members": [{"member": "PH3", "note": "2p3/2 of surface Co bonded to 9 Co, and to P of the species; its own record has a doubt; its sort is unchecked against measurements", "r²SCAN": -0.06, "RPBE": -0.02, "PBEsol": -0.05}, {"member": "AsH3", "note": "2p3/2 of surface Co bonded to 9 Co, and to As of the species; its own record has a doubt; its sort is unchecked against measurements", "r²SCAN": -0.03, "RPBE": -0.04, "PBEsol": -0.06}], "agreement": {"margin": 0.1, "all methods": {"on_each_member's_sign": {"agree": 0, "disagree": 0, "too_close_to_tell": 2}, "on_each_pair's_order": {"agree": 0, "disagree": 0, "too_close_to_tell": 1}}, "RPBE against r²SCAN": {"on_each_member's_sign": {"agree": 0, "disagree": 0, "too_close_to_tell": 2}, "on_each_pair's_order": {"agree": 0, "disagree": 0, "too_close_to_tell": 1}, "mean_difference": 0.015, "mean_absolute_difference_as_percent_of_the_mean_size": null, "mean_absolute_difference_in_changes_between_members_as_percent_of_their_mean_size": null}, "PBEsol against r²SCAN": {"on_each_member's_sign": {"agree": 0, "disagree": 0, "too_close_to_tell": 2}, "on_each_pair's_order": {"agree": 0, "disagree": 0, "too_close_to_tell": 1}, "mean_difference": -0.01, "mean_absolute_difference_as_percent_of_the_mean_size": null, "mean_absolute_difference_in_changes_between_members_as_percent_of_their_mean_size": null}}}]}